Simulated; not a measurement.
{"formula": "Ba2RuF8", "space_group": "C2/m", "property": "phonon spectrum", "method": {"name": "harmonic phonons by finite displacements in r²SCAN", "program": "Our DFT code for the forces and phonopy 4.13 for the interpolation, with our own scripts for the force constants and sums", "known_error": "In our tests of r²SCAN, 11 of 136 crystals with a measured structure had an imaginary mode, and in 7 crystals whose lowest mode was at 20i to 73i cm⁻¹, VASP's lay within 9 cm⁻¹ of it."}, "notes": ["The LO–TO splitting is from Born charges and ε∞ found by perturbation theory in our DFT code with PBEsol+U, on the crystal as relaxed in PBEsol+U, with a U of 3.5 eV on Ru, so the longitudinal modes and the highest frequency are less sure than the rest.", "The optical frequencies at Γ are without the shift of the longitudinal modes.", "The zone's boundary is listed only where a wave doubles the cell.", "The dispersion's lines are in the reciprocal axes of the conventional cell, and run from Γ up to the wave that doubles the primitive cell. A point with * is interpolated, which is least sure for the lowest branches, and can make a real mode imaginary. At ζ = 0 the longitudinal modes have their shift for that direction. On a superlattice under 10 Å across, a low mode with * can be off by half or more, as one was in our test of HfVGe. Here the interpolation may well make the lowest modes too soft.", "A negative frequency is an imaginary one.", "Wavevectors q are in the reciprocal axes of the conventional cell.", "The remaining notes are on the crystal's structure and ground state.", "r²SCAN can choose the wrong magnetic order, or give one to a crystal that really has none."], "caution": "Some of these results are doubtful; see the notes after them.", "structure": {"cell": {"a": 10.683, "b": 7.989, "c": 4.94, "beta": 110.08}, "sites": [["Ba", "4i", 0.3356, 0, 0.6385], ["Ru", "2a", 0, 0, 0], ["F", "4i", 0.1071, 0, 0.7702], ["F", "4i", 0.4097, 0, 0.1922], ["F", "8j", 0.1191, 0.1691, 0.2455]], "relaxed_in": "r²SCAN", "starting_structure": "a calculated one from the Alexandria database"}, "values": {"has_imaginary_modes": true, "most_imaginary_frequency_cm-1": -13, "most_imaginary_at": "q = (0, 0, 1/2)", "highest_frequency_cm-1": 680, "optical_frequencies_at_gamma_cm-1": [64, 74, 80, 83, 101, 104, 109, 120, 123, 136, 160, 195, 204, 220, 222, 227, 229, 243, 248, 251, 257, 270, 278, 317, 501, 508, 512, 516, 623, 628], "highest_longitudinal_frequency_at_gamma_cm-1": 680, "frequencies_at_zone_boundary_cm-1": {"q = (0, 0, 1/2)": [-13, 56, 62, 72, 75, 86, 96, 110, 110, 111, 118, 142, 148, 165, 185, 205, 215, 222, 223, 234, 236, 242, 248, 278, 302, 319, 325, 496, 511, 519, 548, 633, 648], "q = (1, 0, 1/2)": [-10, 17, 63, 76, 90, 97, 101, 102, 114, 115, 118, 141, 143, 160, 187, 207, 215, 217, 223, 224, 234, 244, 257, 274, 297, 319, 333, 501, 511, 513, 530, 635, 642], "q = (1/2, 1/2, 1/2)": [20, 66, 70, 79, 88, 88, 95, 102, 104, 112, 115, 145, 148, 163, 185, 206, 214, 218, 222, 233, 236, 245, 250, 275, 297, 319, 323, 503, 511, 519, 535, 634, 645], "q = (1, 0, 0)": [22, 47, 49, 58, 64, 72, 82, 88, 101, 107, 117, 135, 144, 165, 194, 199, 220, 222, 229, 243, 247, 249, 264, 273, 276, 278, 299, 496, 520, 527, 542, 629, 642], "q = (1/2, 1/2, 0)": [42, 45, 61, 68, 74, 80, 83, 87, 92, 102, 106, 142, 150, 163, 194, 201, 219, 222, 233, 238, 239, 244, 259, 271, 279, 293, 303, 508, 509, 517, 550, 629, 640]}, "dispersion_cm-1": {"(ζ, 0, 0)": {"ζ = 0": [0, 0, 0, 64, 74, 80, 83, 101, 104, 109, 123, 136, 142, 160, 195, 204, 220, 222, 227, 229, 243, 251, 253, 270, 278, 298, 321, 501, 512, 516, 538, 628, 655], "ζ = 1/2*": [24, 40, 51, 68, 73, 79, 83, 85, 89, 103, 106, 133, 153, 165, 195, 201, 221, 221, 233, 235, 244, 248, 259, 271, 277, 293, 308, 496, 518, 522, 540, 628, 650], "ζ = 1": [22, 47, 49, 58, 64, 72, 82, 88, 101, 107, 117, 135, 144, 165, 194, 199, 220, 222, 229, 243, 247, 249, 264, 273, 276, 278, 299, 496, 520, 527, 542, 629, 642]}, "(0, ζ, 0)": {"ζ = 0": [0, 0, 0, 64, 74, 80, 83, 101, 106, 109, 120, 136, 160, 172, 196, 204, 222, 224, 227, 229, 243, 248, 251, 257, 270, 278, 317, 501, 508, 516, 573, 623, 628], "ζ = 5/12*": [-12, 30, 66, 68, 69, 80, 81, 99, 100, 101, 122, 135, 159, 166, 195, 201, 219, 222, 230, 237, 243, 250, 250, 266, 272, 280, 310, 496, 514, 517, 566, 629, 629], "ζ = 1/2*": [-10, 34, 65, 68, 74, 78, 83, 96, 98, 101, 122, 135, 159, 163, 194, 200, 219, 222, 231, 241, 243, 250, 250, 269, 272, 280, 308, 495, 514, 522, 562, 629, 631], "ζ = 1": [22, 47, 49, 58, 64, 72, 82, 88, 101, 107, 117, 135, 144, 165, 194, 199, 220, 222, 229, 243, 247, 249, 264, 273, 276, 278, 299, 496, 520, 527, 542, 629, 642]}, "(0, 0, ζ)": {"ζ = 0": [0, 0, 0, 64, 80, 83, 84, 101, 104, 109, 123, 124, 136, 160, 195, 204, 220, 223, 227, 229, 248, 251, 257, 270, 278, 303, 319, 501, 512, 516, 551, 628, 644], "ζ = 1/4*": [29, 45, 47, 71, 83, 88, 92, 93, 110, 110, 121, 127, 141, 163, 189, 209, 211, 221, 228, 233, 240, 249, 252, 274, 287, 312, 323, 498, 513, 517, 549, 631, 646], "ζ = 1/2": [-13, 56, 62, 72, 75, 86, 96, 110, 110, 111, 118, 142, 148, 165, 185, 205, 215, 222, 223, 234, 236, 242, 248, 278, 302, 319, 325, 496, 511, 519, 548, 633, 648]}}, "density_of_states": {"bin_width_cm-1": 40, "percent_of_modes": [3, 11, 17, 8, 6, 17, 11, 7, 1, 0, 0, 0, 8, 4, 0, 4, 2, 0], "percent_imaginary": 0.1}, "mean_frequency_cm-1": null, "zero_point_energy_meV_per_atom": null, "vibrational_entropy_J_per_K_mol_atoms": null, "isochoric_heat_capacity_J_per_K_mol_atoms": null}, "ground_state": {"method": "r²SCAN", "program": "our DFT code", "energy_above_hull_meV_per_atom": 36, "magnetic_order": "antiferromagnetic", "kind_of_order_is_decided_in_this_method": false}, "notes_on_the_results": {"notes": ["The force constants are from frozen waves at 6 distinct wavevectors, on a superlattice that is at least 9 Å across. One more wave was calculated, where the interpolation was imaginary.", "There are imaginary modes at 3 of the 7 wavevectors that were calculated. The lowest calculated mode is 13i cm⁻¹ at q = (0, 0, 1/2). It has 99% of its kinetic energy on F. F moves furthest. So the crystal would probably distort at 0 K, unless zero-point motion prevents it. Heat can make such a structure stable, which harmonic phonons can't show.", "The sums over the modes don't count as values, since they need every mode to be real. With every imaginary mode, which is 0.1% of all, taken as a real one of the same size, the sums over the zone give a mean frequency of 239 cm⁻¹, a zero-point energy of 44.5 meV per atom, and at 298 K an entropy of 30.0 and a heat capacity of 21.7 J/(K·mol of atoms). The lowest gap in the spectrum runs from 172 to 185 cm⁻¹.", "The forces are those of its calculated antiferromagnetic order at 0 K.", "The remaining notes are on the crystal's structure and ground state.", "The magnetic order is undecided, since the lowest states are too close to rank with confidence.", "The gap depends on the order: in r²SCAN and on the same k-points, another state, with a net moment of 2.0 μB per formula unit, has a gap that is 0.07 eV narrower.", "Without a U, the gap in r²SCAN of a compound with moments on an open d shell can be several times too narrow.", "The ground state leaves out spin–orbit coupling, which is strong on Ru, and can change or remove the moments, and with them the order and any gap."]}, "run_times": {"this_property": ["Our DFT code, r²SCAN single point, 113 runs (spin-polarised): from 38 s (22 atoms, 144 k-points) to 4.1 min (66 atoms, 48 k-points) on 16 vCPUs, summing to 4.7 h.", "Our DFT code, PBEsol+U single point, 4 runs (22 atoms, spin-polarised): from 13 s (16 k-points, light settings) to 24 s (36 k-points) on 4 vCPUs (AMD EPYC), summing to 71 s.", "Our DFT code, PBEsol+U single point (22 atoms, 120 k-points, spin-polarised): 17 s on 16 vCPUs (AMD EPYC).", "Our DFT code, PBEsol+U search for the lowest filling of the orbitals, 2 runs (22 atoms, 9 k-points, spin-polarised, light settings): 9 to 47 s each on 4 vCPUs (AMD EPYC).", "Our DFT code, PBEsol+U relaxation (22 atoms, 36 k-points, spin-polarised, 6 steps): 15 s on 16 vCPUs (AMD EPYC).", "Our DFT code, PBEsol+U single point with band energies, 2 runs (22 atoms, 120 k-points, spin-polarised): 19 s (bands at 31 k-points) and 28 s (bands at 49 k-points) on 16 vCPUs (AMD EPYC).", "Our DFT code, PBEsol+U DFPT permittivity and Born charges with their ground state (22 atoms, 45 k-points, further k-points of its own for the field's response, spin-polarised): 42 s on 16 vCPUs (AMD EPYC).", "phonopy, phonon spectrum and thermal properties from given force constants (11 atoms): 3 s on 4 vCPUs (AMD EPYC).", "phonopy, phonon density of states from given force constants (11 atoms): 2 s on 4 vCPUs (AMD EPYC).", "phonopy, phonon dispersion from given force constants (11 atoms): 1 s on 4 vCPUs (AMD EPYC).", "Together these used 75 vCPU-hours."]}}